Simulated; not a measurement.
{"formula": "K6Au2I3Cl", "space_group": "C2/m", "property": "electric field gradients and quadrupole couplings", "method": {"name": "r²SCAN+rVV10", "program": "dft", "known_error": "These runs use's own PAW data, which differ from the ground state's."}, "notes": ["The gradients are for atoms at rest. Vzz is the tensor's principal value of largest size. A coupling is the size of eQVzz/h, for the isotope's tabulated quadrupole moment Q (Stone, IAEA, INDC(NDS)-0833, 2021). A site's number counts its element's sites in the structure's order.", "Spin–orbit coupling is left out, which can move the gradients at and beside Au and I. In our tests it moved some heavy elements' by next to nothing, and Bi's in Bi₂Se₃ by over half.", "The remaining notes are on the crystal's structure and ground state.", "In our tests on compounds of Rh, Ir, Pd, Pt or Au with oxygen or a halogen, the gap in r²SCAN+rVV10 was typically 30 to 50% narrower than HSE06's, which may itself be too wide.", "With spin–orbit coupling a gap in r²SCAN+rVV10 is usually too narrow, so it needn't be nearer the real one than the gap without."], "caution": "Some of these results are doubtful; see the notes after them.", "structure": {"cell": {"a": 8.278, "b": 14.324, "c": 8.212, "beta": 109.61}, "sites": [["K", "4i", 0.2558, 0, 0.2325], ["K", "8j", 0.237, 0.339, 0.2284], ["Au", "4g", 0, 0.1657, 0], ["I", "2c", 0, 0, 0.5], ["I", "4h", 0, 0.3289, 0.5], ["Cl", "2b", 0, 0.5, 0]], "relaxed_in": "r²SCAN+rVV10", "starting_structure": "a calculated one from the Alexandria database"}, "values": {"sites": {"K1": {"Vzz_1e21_V_per_m2": 0.113, "asymmetry": 0.1, "isotope": "39K", "quadrupole_coupling_size_MHz": 0.165, "highest_NQR_line_MHz": 0.082}, "K2": {"Vzz_1e21_V_per_m2": 0.096, "asymmetry": 0.66, "isotope": "39K", "quadrupole_coupling_size_MHz": 0.14, "highest_NQR_line_MHz": 0.075}, "Au": {"Vzz_1e21_V_per_m2": -3.06, "asymmetry": 0.06, "Vzz_axis": "at 57° to its shortest bond (to K)", "isotope": "197Au", "quadrupole_coupling_size_MHz": 40.4, "highest_NQR_line_MHz": 20.2}, "I1": {"Vzz_1e21_V_per_m2": 4.04, "asymmetry": 0.8, "isotope": "127I", "quadrupole_coupling_size_MHz": 67.2, "highest_NQR_line_MHz": 18.4}, "I2": {"Vzz_1e21_V_per_m2": 4.19, "asymmetry": 0.38, "isotope": "127I", "quadrupole_coupling_size_MHz": 69.7, "highest_NQR_line_MHz": 20.3}, "Cl": {"Vzz_1e21_V_per_m2": -0.65, "asymmetry": 0.05, "isotope": "35Cl", "quadrupole_coupling_size_MHz": 1.27, "highest_NQR_line_MHz": 0.638}}}, "ground_state": {"method": "r²SCAN+rVV10", "program": "dft", "energy_above_hull_meV_per_atom": 58, "magnetic_order": "none"}, "notes_on_the_results": {"notes": ["By Löwdin's projections in the DFT code, Au's d orbitals hold 9.96 electrons, and dxy + dx²−y² − (dxz + dyz)/2 − dz² is 0.00, with z along the axis of Vzz. These counts move charge from anions to cations, so they compare only between sites with like neighbours, and to about 0.03 electron. A positive imbalance makes Vzz more positive, but uneven p orbitals, which aren't counted, often outweigh it.", "The gradient at Au is less sure than the known error says. Those of linear gold(I) were 11 to 38% too small, and those of square-planar gold(III) up to 1.9 mm/s off, most of all where the measured one is near zero.", "Where the asymmetry is near 1, Vzz's sign and axis say little."]}, "run_times": {"this_property": ["r²SCAN+rVV10 single point with electric field gradients (12 atoms, 100 k-points): 41 s on 4 vCPUs (Intel Xeon).", "r²SCAN+rVV10 single point (12 atoms, 100 k-points): 23 s on 16 vCPUs (Intel Xeon).", "Together these used 8.9 vCPU-minutes."]}}